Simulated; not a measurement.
{"formula": "OsO2Br2", "space_group": "I4/mmm", "property": "band gap", "method": {"name": "HSE06, without phonons or spin–orbit coupling", "program": "dft", "known_error": "In our tests HSE06 left no gap in two magnets that are measured to have one of about 1 eV or more."}, "notes": ["The calculation keeps the crystal's symmetry, so it could miss a gap that needs orbitals or charges to order, or atoms to pair.", "Spin–orbit coupling, which is left out, can open a gap in a partly filled 4d or 5d shell.", "An atomic sphere holds only a third to three quarters of a 4d or 5d ion's spin.", "The remaining notes are on the crystal's structure and ground state.", "Without a U, r²SCAN+rVV10 can turn an insulating oxide or halide with moments into a metal.", "The magnetic orders were compared without spin–orbit coupling, which is strong on Os, and can change which is lowest.", "r²SCAN+rVV10 can give a metal moments that are too large, or that the real one lacks, and can choose the wrong order."], "caution": "Some of these results are doubtful; see the notes after them.", "values": {"band_gap_eV": 0.0, "sizes_of_the_largest_moments_within_atomic_spheres_μB": {"Os": 0.65, "Br": 0.15}}, "structure": {"cell": {"a": 3.694, "c": 15.06}, "sites": [["Os", "2a", 0, 0, 0], ["O", "4c", 0, 0.5, 0], ["Br", "4e", 0, 0, 0.1656]], "relaxed_in": "r²SCAN+rVV10", "starting_structure": "a guess, made by putting other elements into another crystal's structure, and relaxing or resizing it with learned potentials"}, "ground_state": {"method": "r²SCAN+rVV10", "program": "dft", "energy_above_hull_meV_per_atom": 15, "band_gap_eV": 0.0, "band_gap_with_spin_orbit_eV": 0.0, "magnetic_order": "antiferromagnetic"}, "notes_on_the_results": {"notes": ["HSE06's state is the lower of two that were found with the d or f orbitals filled differently, by 4 meV per atom.", "HSE06's run for the gap ends with other moments than the ground state's: the net moment per formula unit goes from 0.00 to 0.52 μB.", "The remaining notes are on the crystal's structure and ground state.", "Spin–orbit coupling takes the ground state's largest spin moment from 0.32 to 0.13 μB."]}, "run_times": {"this_property": ["HSE06 single point with band energies, 2 runs (10 atoms, 75 k-points, bands at 12 k-points, spin-polarised): 36 to 53 s each on 16 vCPUs.", "PBEsol+U single point, 2 runs (10 atoms, 15 k-points, spin-polarised): 8 to 10 s each on 4 vCPUs (Intel Xeon).", "PBEsol+U search for the lowest filling of the orbitals (10 atoms, 15 k-points, spin-polarised, light settings): 26 s on 4 vCPUs (Intel Xeon).", "Together these used 27 vCPU-minutes."]}}